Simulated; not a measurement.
{"formula": "CaNpTiO6", "space_group": "P-31c", "property": "magnetic ordering temperature, exchange couplings and magnons", "method": {"name": "r²SCAN+U (U = 1 eV on Np and 1.4 eV on Ti) fit to collinear orders' energies, with a classical Monte Carlo", "program": "The DFT code and UppASD 6.0.2", "known_error": "Our tests had too few crystals with such spins to give its error."}, "notes": ["These values belong to the calculated collinear order, which may well not be the real one, and another order would have others.", "The couplings are from the energies of collinear orders, with the relaxed crystal held. 10 runs were made, in cells of up to 36 atoms. The k-meshes have 24 to 48 points.", "The Curie–Weiss temperature is much rougher than an ordering temperature, and can have the wrong sign where couplings compete.", "With the same couplings, quantum spins S would have mean-field and Curie–Weiss temperatures (S + 1)/S times as large as these classical ones.", "With a U the couplings and magnons may still be too strong. Classical spins order too low, which can hide that in the temperature.", "The remaining notes are on the crystal's structure and ground state.", "The ground state's moments on neptunium are the spins alone, without the orbital moments that spin–orbit coupling brings. The real moments on neptunium, and their order, may be quite different, or they may vanish.", "With spin–orbit coupling a gap in r²SCAN+U is usually too narrow, so it needn't be nearer the real one than the gap without.", "r²SCAN+U can choose the wrong magnetic order, or give one to a crystal that really has none."], "caution": "Some of these results are doubtful; see the notes after them.", "structure": {"cell": {"a": 5.382, "c": 9.768}, "sites": [["Ca", "2b", 0, 0, 0], ["Np", "2c", "1/3", "2/3", 0.25], ["Ti", "2d", "2/3", "1/3", 0.25], ["O", "12i", 0.0123, 0.3709, 0.6418]], "relaxed_in": "r²SCAN+U (U = 1 eV on Np and 1.4 eV on Ti)", "starting_structure": "a calculated one from the Alexandria database"}, "values": {"curie_temperature_K": null}, "ground_state": {"method": "r²SCAN+U", "program": "dft", "energy_above_hull_meV_per_atom": 38, "magnetic_order": "ferromagnetic", "kind_of_order_is_decided_in_this_method": false}, "notes_on_the_results": {"notes": ["Because of the f moments of Np, none of the figures below is given as a value.", "They are fitted to E = −Σ J e·e over pairs of unit vectors, so a positive J favours parallel spins. There are 3 couplings, out to 7.9 Å, which take in those of longer bonds. The fit misses the energies by 0.00 meV per spin, where those energies span 0.24 meV per spin. The spins are Np 1.0 μB, by the orders' net moments. Spin–orbit coupling is left out, and the functional describes the f moments of Np badly, so what follows may be far from the truth.", "The chief couplings in meV, each with the first atom's number of such neighbours: Np–Np +0.03 (6 at 5.38 Å), +0.02 (6 at 5.79 Å), 0.00 (6 at 7.90 Å).", "All of one atom's couplings add up to: Np +0.34 meV.", "In the model this order is stable against every small turn, so no spiral, canting or other order lies lower.", "In a classical Monte Carlo (UppASD) it orders at 1.0 K, against 1.3 K in mean field. The Curie–Weiss temperature is +1.3 K for these classical spins.", "Magnons, by UppASD's linear spin-wave theory without anisotropy: their band is 0.95 meV wide, and the stiffness D of ħω = Dq² is 3.4 meV Å². That is an exchange stiffness A of 0.01 pJ/m.", "The remaining notes are on the crystal's structure and ground state.", "The magnetic order is undecided, since the lowest states are too close to rank with confidence.", "The gap depends on the order: in r²SCAN+U and on the same k-points, another state, with opposed spins and no net moment, has a gap that is 0.10 eV wider."]}, "run_times": {"this_property": ["r²SCAN+U single point, 2 runs (18 atoms, 48 k-points, spin-polarised): 48 to 81 s each on 4 vCPUs (Intel Xeon).", "r²SCAN+U single point, 8 runs (36 atoms, spin-polarised): from 36 s (48 k-points) to 73 s (24 k-points) on 16 vCPUs (Intel Xeon), summing to 6.9 min.", "UppASD, classical Heisenberg Monte Carlo temperature scan with the model's ground state and spin waves (2 spins and 18 couplings per cell, supercells of some thousands of spins): 17 s on 16 vCPUs (AMD EPYC).", "Together these used 2.1 vCPU-hours."]}}